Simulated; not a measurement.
{"formula": "ZrTaZn4", "space_group": "F-43m", "property": "a calculation that gave no result", "of": {"calculation": "magnetocrystalline anisotropy", "settings": {"functional": "r2SCAN", "self-consistent": false}}, "method": {"name": "magnetocrystalline anisotropy, for the crystal as relaxed in r²SCAN", "program": "dft"}, "notes": ["The remaining notes are on the crystal's structure and ground state.", "The magnetic orders were compared without spin–orbit coupling, which is strong on Ta, and can change which is lowest.", "r²SCAN can give a metal moments that are too large, or that the real one lacks, and can choose the wrong order."], "caution": "The crystal's structure or ground state is in some doubt; see the notes after the results.", "structure": {"cell": {"a": 7.197}, "sites": [["Zr", "4a", 0, 0, 0], ["Ta", "4c", 0.25, 0.25, 0.25], ["Zn", "16e", 0.6245, 0.6245, 0.6245]], "relaxed_in": "r²SCAN", "starting_structure": "a calculated one from the Alexandria database"}, "ground_state": {"method": "r²SCAN", "program": "dft", "energy_above_hull_meV_per_atom": 44, "magnetic_order": "antiferromagnetic"}, "notes_on_the_results": {"notes": ["The anisotropy is not settled, since the spins' response to spin–orbit coupling could not be solved.", "The remaining notes are on the crystal's structure and ground state.", "In its magnetic order, a distortion strains the crystal by up to 0.8% and shifts atoms by up to 0.02 Å, which is averaged out in the structure that is given."]}, "run_times": {"this_calculation": ["r²SCAN single point with force-theorem magnetic anisotropy, stopped by an error (12 atoms, 256 k-points, spin-polarised): 46 s on 16 vCPUs (AMD EPYC)."]}}